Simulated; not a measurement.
{"series": "on Si(100)-(2×1), with one H on each dimer atom: MBr₄ binds at Si–H and loses Br as HBr", "what_changes": "the central atom M", "about": "These values are gathered from the members' own records, and the series may have further members that aren't given here. A pair of members is compared in the methods that have both. The methods disagree on it if two put it in opposite orders, each by more than any stated margin, and it's otherwise too close to tell if one is within that margin. Signs are counted likewise. A percentage is null where the mean size is within the margin. Agreement between methods doesn't show that they're right.", "quantities": [{"quantity": "the barrier from the lowest earlier minimum on the surface to the saddle, in eV", "methods_and_checks": [{"for": ["Ge", "Si", "Ti", "Zr"], "about": "Plane-wave PAW DFT on slabs in VASP 6.6.1, with no zero-point terms. A learned potential proposed the structures, r²SCAN+rVV10 converged them, and any other method is a single point on those. This sort of step hasn't been checked against measurements. Where 17 of our saddles' energies from the gas were set against experiments, mostly for small molecules on silicon and metals, r²SCAN+rVV10 was off by 0.38 eV on average (70% of their mean size), and too low in 16. On the same structures the error was 0.30 eV (55%) in rev-vdW-DF2, 0.28 eV (51%) in RPBE. These checks, and any counts of repeated searches, are from calculations in our DFT code, another code. On our DFT code's structures for 81 cases, VASP's barriers and energies differed from that code's by a mean 0.016 eV in r²SCAN+rVV10 (1.4% of their mean size), by 0.009 eV or less in HSE06-D3(BJ) and RPBE (under 1%), and by 0.031 eV in rev-vdW-DF2 (3%). In the 38 quickest of 64 cases that were repeated whole, r²SCAN+rVV10's values differed by a median 0.013 eV (1%). But three of those searches ended with another path or site, and had values up to fourfold, or 1.5 eV, apart. RPBE has no dispersion term, so can put a state that dispersion binds, as it does a large adsorbed molecule, far too high. The methods' agreement is therefore also counted without it. A value “on a cluster” is a hybrid's on the slab, corrected to the named method on a cluster that is cut from it, and so isn't independent of that hybrid's."}, {"for": ["Sn"], "about": "Plane-wave PAW DFT on slabs in VASP 6.6.1, with no zero-point terms. A learned potential proposed the structures, r²SCAN+rVV10 converged them, and any other method is a single point on those. This sort of step hasn't been checked against measurements. Where 17 of our saddles' energies from the gas were set against experiments, mostly for small molecules on silicon and metals, r²SCAN+rVV10 was off by 0.38 eV on average (70% of their mean size), and too low in 16. On the same structures the error was 0.30 eV (55%) in rev-vdW-DF2, 0.28 eV (51%) in RPBE. These checks, and any counts of repeated searches, are from calculations in our DFT code, another code. On our DFT code's structures for 81 cases, VASP's barriers and energies differed from that code's by a mean 0.016 eV in r²SCAN+rVV10 (1.4% of their mean size), by 0.009 eV or less in HSE06-D3(BJ) and RPBE (under 1%), and by 0.031 eV in rev-vdW-DF2 (3%). In the 38 quickest of 64 cases that were repeated whole, r²SCAN+rVV10's values differed by a median 0.013 eV (1%). But three of those searches ended with another path or site, and had values up to fourfold, or 1.5 eV, apart. RPBE has no dispersion term, so can put a state that dispersion binds, as it does a large adsorbed molecule, far too high. The methods' agreement is therefore also counted without it."}], "members": [{"member": "Ge", "r²SCAN+rVV10": 1.58, "HSE06-D3(BJ)": 1.53, "rev-vdW-DF2": 1.37, "RPBE": 2.01, "ωB97M-V on a cluster": 1.75}, {"member": "Si", "r²SCAN+rVV10": 1.8, "HSE06-D3(BJ)": 1.71, "rev-vdW-DF2": 1.58, "RPBE": 2.29, "ωB97M-V on a cluster": 1.98}, {"member": "Sn", "note": "Its value was withheld."}, {"member": "Ti", "r²SCAN+rVV10": 1.61, "HSE06-D3(BJ)": 1.44, "rev-vdW-DF2": 1.53, "RPBE": 2.04, "ωB97M-V on a cluster": 1.61}, {"member": "Zr", "r²SCAN+rVV10": 1.68, "HSE06-D3(BJ)": 1.58, "rev-vdW-DF2": 1.6, "RPBE": 1.8, "ωB97M-V on a cluster": 1.77}], "agreement": {"margin": 0.03, "all methods but RPBE and ωB97M-V on a cluster": {"on_each_member's_sign": {"agree": 4, "disagree": 0}, "on_each_pair's_order": {"agree": 4, "disagree": 1, "too_close_to_tell": 1}}, "all methods": {"on_each_member's_sign": {"agree": 4, "disagree": 0}, "on_each_pair's_order": {"agree": 2, "disagree": 3, "too_close_to_tell": 1}}, "HSE06-D3(BJ) against r²SCAN+rVV10": {"on_each_member's_sign": {"agree": 4, "disagree": 0}, "on_each_pair's_order": {"agree": 5, "disagree": 0, "too_close_to_tell": 1}, "mean_difference": -0.103, "mean_absolute_difference_as_percent_of_the_mean_size": 6.1, "mean_absolute_difference_in_changes_between_members_as_percent_of_their_mean_size": 50.7}, "rev-vdW-DF2 against r²SCAN+rVV10": {"on_each_member's_sign": {"agree": 4, "disagree": 0}, "on_each_pair's_order": {"agree": 4, "disagree": 0, "too_close_to_tell": 2}, "mean_difference": -0.147, "mean_absolute_difference_as_percent_of_the_mean_size": 8.8, "mean_absolute_difference_in_changes_between_members_as_percent_of_their_mean_size": 75.3}, "RPBE against r²SCAN+rVV10": {"on_each_member's_sign": {"agree": 4, "disagree": 0}, "on_each_pair's_order": {"agree": 3, "disagree": 2, "too_close_to_tell": 1}, "mean_difference": 0.367, "mean_absolute_difference_as_percent_of_the_mean_size": 22.0, "mean_absolute_difference_in_changes_between_members_as_percent_of_their_mean_size": 152.1}, "ωB97M-V on a cluster against r²SCAN+rVV10": {"on_each_member's_sign": {"agree": 4, "disagree": 0}, "on_each_pair's_order": {"agree": 4, "disagree": 0, "too_close_to_tell": 2}, "mean_difference": 0.11, "mean_absolute_difference_as_percent_of_the_mean_size": 6.6, "mean_absolute_difference_in_changes_between_members_as_percent_of_their_mean_size": 84.9}}}, {"quantity": "the largest rise on the whole way from the reactants to the products, any desorption included, in eV", "methods_and_checks": [{"for": ["Ge", "Si", "Ti", "Zr"], "about": "Plane-wave PAW DFT on slabs in VASP 6.6.1, with no zero-point terms. A learned potential proposed the structures, r²SCAN+rVV10 converged them, and any other method is a single point on those. This sort of step hasn't been checked against measurements. Where 17 of our saddles' energies from the gas were set against experiments, mostly for small molecules on silicon and metals, r²SCAN+rVV10 was off by 0.38 eV on average (70% of their mean size), and too low in 16. On the same structures the error was 0.30 eV (55%) in rev-vdW-DF2, 0.28 eV (51%) in RPBE. These checks, and any counts of repeated searches, are from calculations in our DFT code, another code. On our DFT code's structures for 81 cases, VASP's barriers and energies differed from that code's by a mean 0.016 eV in r²SCAN+rVV10 (1.4% of their mean size), by 0.009 eV or less in HSE06-D3(BJ) and RPBE (under 1%), and by 0.031 eV in rev-vdW-DF2 (3%). In the 38 quickest of 64 cases that were repeated whole, r²SCAN+rVV10's values differed by a median 0.013 eV (1%). But three of those searches ended with another path or site, and had values up to fourfold, or 1.5 eV, apart. RPBE has no dispersion term, so can put a state that dispersion binds, as it does a large adsorbed molecule, far too high. The methods' agreement is therefore also counted without it. A value “on a cluster” is a hybrid's on the slab, corrected to the named method on a cluster that is cut from it, and so isn't independent of that hybrid's."}, {"for": ["Sn"], "about": "Plane-wave PAW DFT on slabs in VASP 6.6.1, with no zero-point terms. A learned potential proposed the structures, r²SCAN+rVV10 converged them, and any other method is a single point on those. This sort of step hasn't been checked against measurements. Where 17 of our saddles' energies from the gas were set against experiments, mostly for small molecules on silicon and metals, r²SCAN+rVV10 was off by 0.38 eV on average (70% of their mean size), and too low in 16. On the same structures the error was 0.30 eV (55%) in rev-vdW-DF2, 0.28 eV (51%) in RPBE. These checks, and any counts of repeated searches, are from calculations in our DFT code, another code. On our DFT code's structures for 81 cases, VASP's barriers and energies differed from that code's by a mean 0.016 eV in r²SCAN+rVV10 (1.4% of their mean size), by 0.009 eV or less in HSE06-D3(BJ) and RPBE (under 1%), and by 0.031 eV in rev-vdW-DF2 (3%). In the 38 quickest of 64 cases that were repeated whole, r²SCAN+rVV10's values differed by a median 0.013 eV (1%). But three of those searches ended with another path or site, and had values up to fourfold, or 1.5 eV, apart. RPBE has no dispersion term, so can put a state that dispersion binds, as it does a large adsorbed molecule, far too high. The methods' agreement is therefore also counted without it."}], "members": [{"member": "Ge", "r²SCAN+rVV10": 1.58, "HSE06-D3(BJ)": 1.53, "rev-vdW-DF2": 1.37, "RPBE": 2.38, "ωB97M-V on a cluster": 1.75}, {"member": "Si", "r²SCAN+rVV10": 1.8, "HSE06-D3(BJ)": 1.71, "rev-vdW-DF2": 1.58, "RPBE": 2.62, "ωB97M-V on a cluster": 1.98}, {"member": "Sn", "note": "Its value was withheld."}, {"member": "Ti", "r²SCAN+rVV10": 1.61, "HSE06-D3(BJ)": 1.44, "rev-vdW-DF2": 1.53, "RPBE": 2.37, "ωB97M-V on a cluster": 1.61}, {"member": "Zr", "r²SCAN+rVV10": 1.85, "HSE06-D3(BJ)": 1.81, "rev-vdW-DF2": 1.78, "RPBE": 2.32, "ωB97M-V on a cluster": 1.89}], "agreement": {"margin": 0.03, "all methods but RPBE and ωB97M-V on a cluster": {"on_each_member's_sign": {"agree": 4, "disagree": 0}, "on_each_pair's_order": {"agree": 5, "disagree": 1}}, "all methods": {"on_each_member's_sign": {"agree": 4, "disagree": 0}, "on_each_pair's_order": {"agree": 2, "disagree": 4}}, "HSE06-D3(BJ) against r²SCAN+rVV10": {"on_each_member's_sign": {"agree": 4, "disagree": 0}, "on_each_pair's_order": {"agree": 5, "disagree": 0, "too_close_to_tell": 1}, "mean_difference": -0.0875, "mean_absolute_difference_as_percent_of_the_mean_size": 5.1, "mean_absolute_difference_in_changes_between_members_as_percent_of_their_mean_size": 43.0}, "rev-vdW-DF2 against r²SCAN+rVV10": {"on_each_member's_sign": {"agree": 4, "disagree": 0}, "on_each_pair's_order": {"agree": 5, "disagree": 0, "too_close_to_tell": 1}, "mean_difference": -0.145, "mean_absolute_difference_as_percent_of_the_mean_size": 8.5, "mean_absolute_difference_in_changes_between_members_as_percent_of_their_mean_size": 58.0}, "RPBE against r²SCAN+rVV10": {"on_each_member's_sign": {"agree": 4, "disagree": 0}, "on_each_pair's_order": {"agree": 2, "disagree": 3, "too_close_to_tell": 1}, "mean_difference": 0.712, "mean_absolute_difference_as_percent_of_the_mean_size": 41.7, "mean_absolute_difference_in_changes_between_members_as_percent_of_their_mean_size": 109.0}, "ωB97M-V on a cluster against r²SCAN+rVV10": {"on_each_member's_sign": {"agree": 4, "disagree": 0}, "on_each_pair's_order": {"agree": 4, "disagree": 1, "too_close_to_tell": 1}, "mean_difference": 0.0975, "mean_absolute_difference_as_percent_of_the_mean_size": 5.7, "mean_absolute_difference_in_changes_between_members_as_percent_of_their_mean_size": 67.0}}}, {"quantity": "the saddle's energy from the gas, in eV", "methods_and_checks": [{"for": ["Ge", "Si", "Ti", "Zr"], "about": "Plane-wave PAW DFT on slabs in VASP 6.6.1, with no zero-point terms. A learned potential proposed the structures, r²SCAN+rVV10 converged them, and any other method is a single point on those. This sort of step hasn't been checked against measurements. Where 17 of our saddles' energies from the gas were set against experiments, mostly for small molecules on silicon and metals, r²SCAN+rVV10 was off by 0.38 eV on average (70% of their mean size), and too low in 16. On the same structures the error was 0.30 eV (55%) in rev-vdW-DF2, 0.28 eV (51%) in RPBE. These checks, and any counts of repeated searches, are from calculations in our DFT code, another code. On our DFT code's structures for 81 cases, VASP's barriers and energies differed from that code's by a mean 0.016 eV in r²SCAN+rVV10 (1.4% of their mean size), by 0.009 eV or less in HSE06-D3(BJ) and RPBE (under 1%), and by 0.031 eV in rev-vdW-DF2 (3%). In the 38 quickest of 64 cases that were repeated whole, r²SCAN+rVV10's values differed by a median 0.013 eV (1%). But three of those searches ended with another path or site, and had values up to fourfold, or 1.5 eV, apart. RPBE has no dispersion term, so can put a state that dispersion binds, as it does a large adsorbed molecule, far too high. The methods' agreement is therefore also counted without it. A value “on a cluster” is a hybrid's on the slab, corrected to the named method on a cluster that is cut from it, and so isn't independent of that hybrid's."}, {"for": ["Sn"], "about": "Plane-wave PAW DFT on slabs in VASP 6.6.1, with no zero-point terms. A learned potential proposed the structures, r²SCAN+rVV10 converged them, and any other method is a single point on those. This sort of step hasn't been checked against measurements. Where 17 of our saddles' energies from the gas were set against experiments, mostly for small molecules on silicon and metals, r²SCAN+rVV10 was off by 0.38 eV on average (70% of their mean size), and too low in 16. On the same structures the error was 0.30 eV (55%) in rev-vdW-DF2, 0.28 eV (51%) in RPBE. These checks, and any counts of repeated searches, are from calculations in our DFT code, another code. On our DFT code's structures for 81 cases, VASP's barriers and energies differed from that code's by a mean 0.016 eV in r²SCAN+rVV10 (1.4% of their mean size), by 0.009 eV or less in HSE06-D3(BJ) and RPBE (under 1%), and by 0.031 eV in rev-vdW-DF2 (3%). In the 38 quickest of 64 cases that were repeated whole, r²SCAN+rVV10's values differed by a median 0.013 eV (1%). But three of those searches ended with another path or site, and had values up to fourfold, or 1.5 eV, apart. RPBE has no dispersion term, so can put a state that dispersion binds, as it does a large adsorbed molecule, far too high. The methods' agreement is therefore also counted without it."}], "members": [{"member": "Ge", "r²SCAN+rVV10": 1.19, "HSE06-D3(BJ)": 0.91, "rev-vdW-DF2": 0.95, "RPBE": 2.38, "ωB97M-V on a cluster": 1.18}, {"member": "Si", "r²SCAN+rVV10": 1.43, "HSE06-D3(BJ)": 1.12, "rev-vdW-DF2": 1.17, "RPBE": 2.62, "ωB97M-V on a cluster": 1.43}, {"member": "Sn", "note": "Its value was withheld."}, {"member": "Ti", "r²SCAN+rVV10": 1.22, "HSE06-D3(BJ)": 0.8, "rev-vdW-DF2": 1.1, "RPBE": 2.37, "ωB97M-V on a cluster": 1.03}, {"member": "Zr", "r²SCAN+rVV10": 1.2, "HSE06-D3(BJ)": 0.79, "rev-vdW-DF2": 1.09, "RPBE": 2.32, "ωB97M-V on a cluster": 1.05}], "agreement": {"margin": 0.03, "all methods but RPBE and ωB97M-V on a cluster": {"on_each_member's_sign": {"agree": 4, "disagree": 0}, "on_each_pair's_order": {"agree": 3, "disagree": 2, "too_close_to_tell": 1}}, "all methods": {"on_each_member's_sign": {"agree": 4, "disagree": 0}, "on_each_pair's_order": {"agree": 3, "disagree": 2, "too_close_to_tell": 1}}, "HSE06-D3(BJ) against r²SCAN+rVV10": {"on_each_member's_sign": {"agree": 4, "disagree": 0}, "on_each_pair's_order": {"agree": 3, "disagree": 0, "too_close_to_tell": 3}, "mean_difference": -0.355, "mean_absolute_difference_as_percent_of_the_mean_size": 28.2, "mean_absolute_difference_in_changes_between_members_as_percent_of_their_mean_size": 70.3}, "rev-vdW-DF2 against r²SCAN+rVV10": {"on_each_member's_sign": {"agree": 4, "disagree": 0}, "on_each_pair's_order": {"agree": 3, "disagree": 0, "too_close_to_tell": 3}, "mean_difference": -0.182, "mean_absolute_difference_as_percent_of_the_mean_size": 14.5, "mean_absolute_difference_in_changes_between_members_as_percent_of_their_mean_size": 77.0}, "RPBE against r²SCAN+rVV10": {"on_each_member's_sign": {"agree": 4, "disagree": 0}, "on_each_pair's_order": {"agree": 3, "disagree": 0, "too_close_to_tell": 3}, "mean_difference": 1.16, "mean_absolute_difference_as_percent_of_the_mean_size": 92.3, "mean_absolute_difference_in_changes_between_members_as_percent_of_their_mean_size": 33.8}, "ωB97M-V on a cluster against r²SCAN+rVV10": {"on_each_member's_sign": {"agree": 4, "disagree": 0}, "on_each_pair's_order": {"agree": 3, "disagree": 0, "too_close_to_tell": 3}, "mean_difference": -0.0875, "mean_absolute_difference_as_percent_of_the_mean_size": 6.9, "mean_absolute_difference_in_changes_between_members_as_percent_of_their_mean_size": 95.9}}}, {"quantity": "the adsorption energy, in eV", "methods_and_checks": [{"for": ["Ge", "Si", "Ti", "Zr"], "about": "Plane-wave PAW DFT on slabs in VASP 6.6.1, with no zero-point terms. A learned potential proposed the structures, r²SCAN+rVV10 converged them, and any other method is a single point on those. This sort of step hasn't been checked against measurements. Where 17 of our saddles' energies from the gas were set against experiments, mostly for small molecules on silicon and metals, r²SCAN+rVV10 was off by 0.38 eV on average (70% of their mean size), and too low in 16. On the same structures the error was 0.30 eV (55%) in rev-vdW-DF2, 0.28 eV (51%) in RPBE. These checks, and any counts of repeated searches, are from calculations in our DFT code, another code. On our DFT code's structures for 81 cases, VASP's barriers and energies differed from that code's by a mean 0.016 eV in r²SCAN+rVV10 (1.4% of their mean size), by 0.009 eV or less in HSE06-D3(BJ) and RPBE (under 1%), and by 0.031 eV in rev-vdW-DF2 (3%). In the 38 quickest of 64 cases that were repeated whole, r²SCAN+rVV10's values differed by a median 0.013 eV (1%). But three of those searches ended with another path or site, and had values up to fourfold, or 1.5 eV, apart. RPBE has no dispersion term, so can put a state that dispersion binds, as it does a large adsorbed molecule, far too high. The methods' agreement is therefore also counted without it. A value “on a cluster” is a hybrid's on the slab, corrected to the named method on a cluster that is cut from it, and so isn't independent of that hybrid's."}, {"for": ["Sn"], "about": "Plane-wave PAW DFT on slabs in VASP 6.6.1, with no zero-point terms. A learned potential proposed the structures, r²SCAN+rVV10 converged them, and any other method is a single point on those. This sort of step hasn't been checked against measurements. Where 17 of our saddles' energies from the gas were set against experiments, mostly for small molecules on silicon and metals, r²SCAN+rVV10 was off by 0.38 eV on average (70% of their mean size), and too low in 16. On the same structures the error was 0.30 eV (55%) in rev-vdW-DF2, 0.28 eV (51%) in RPBE. These checks, and any counts of repeated searches, are from calculations in our DFT code, another code. On our DFT code's structures for 81 cases, VASP's barriers and energies differed from that code's by a mean 0.016 eV in r²SCAN+rVV10 (1.4% of their mean size), by 0.009 eV or less in HSE06-D3(BJ) and RPBE (under 1%), and by 0.031 eV in rev-vdW-DF2 (3%). In the 38 quickest of 64 cases that were repeated whole, r²SCAN+rVV10's values differed by a median 0.013 eV (1%). But three of those searches ended with another path or site, and had values up to fourfold, or 1.5 eV, apart. RPBE has no dispersion term, so can put a state that dispersion binds, as it does a large adsorbed molecule, far too high. The methods' agreement is therefore also counted without it."}], "members": [{"member": "Ge", "r²SCAN+rVV10": -0.39, "HSE06-D3(BJ)": -0.62, "rev-vdW-DF2": -0.43, "RPBE": 0.37, "ωB97M-V on a cluster": -0.57}, {"member": "Si", "r²SCAN+rVV10": -0.37, "HSE06-D3(BJ)": -0.59, "rev-vdW-DF2": -0.41, "RPBE": 0.33, "ωB97M-V on a cluster": -0.54}, {"member": "Sn", "note": "Its own record lists a doubt.", "r²SCAN+rVV10": -0.42, "HSE06-D3(BJ)": -0.67, "rev-vdW-DF2": -0.46, "RPBE": 0.35}, {"member": "Ti", "r²SCAN+rVV10": -0.38, "HSE06-D3(BJ)": -0.64, "rev-vdW-DF2": -0.42, "RPBE": 0.33, "ωB97M-V on a cluster": -0.58}, {"member": "Zr", "r²SCAN+rVV10": -0.48, "HSE06-D3(BJ)": -0.8, "rev-vdW-DF2": -0.51, "RPBE": 0.52, "ωB97M-V on a cluster": -0.73}], "agreement": {"margin": 0.03, "all methods but RPBE and ωB97M-V on a cluster": {"on_each_member's_sign": {"agree": 5, "disagree": 0}, "on_each_pair's_order": {"agree": 5, "disagree": 0, "too_close_to_tell": 5}}, "all methods": {"on_each_member's_sign": {"agree": 0, "disagree": 5}, "on_each_pair's_order": {"agree": 0, "disagree": 4, "too_close_to_tell": 6}}, "HSE06-D3(BJ) against r²SCAN+rVV10": {"on_each_member's_sign": {"agree": 5, "disagree": 0}, "on_each_pair's_order": {"agree": 5, "disagree": 0, "too_close_to_tell": 5}, "mean_difference": -0.256, "mean_absolute_difference_as_percent_of_the_mean_size": 62.7, "mean_absolute_difference_in_changes_between_members_as_percent_of_their_mean_size": 88.5}, "rev-vdW-DF2 against r²SCAN+rVV10": {"on_each_member's_sign": {"agree": 5, "disagree": 0}, "on_each_pair's_order": {"agree": 6, "disagree": 0, "too_close_to_tell": 4}, "mean_difference": -0.038, "mean_absolute_difference_as_percent_of_the_mean_size": 9.3, "mean_absolute_difference_in_changes_between_members_as_percent_of_their_mean_size": 7.7}, "RPBE against r²SCAN+rVV10": {"on_each_member's_sign": {"agree": 0, "disagree": 5}, "on_each_pair's_order": {"agree": 0, "disagree": 4, "too_close_to_tell": 6}, "mean_difference": 0.788, "mean_absolute_difference_as_percent_of_the_mean_size": 193.1, "mean_absolute_difference_in_changes_between_members_as_percent_of_their_mean_size": 253.8}, "ωB97M-V on a cluster against r²SCAN+rVV10": {"on_each_member's_sign": {"agree": 4, "disagree": 0}, "on_each_pair's_order": {"agree": 3, "disagree": 0, "too_close_to_tell": 3}, "mean_difference": -0.2, "mean_absolute_difference_as_percent_of_the_mean_size": 49.4, "mean_absolute_difference_in_changes_between_members_as_percent_of_their_mean_size": 76.5}}}, {"quantity": "the reaction energy, in eV", "methods_and_checks": [{"for": ["Ge", "Si", "Ti", "Zr"], "about": "Plane-wave PAW DFT on slabs in VASP 6.6.1, with no zero-point terms. A learned potential proposed the structures, r²SCAN+rVV10 converged them, and any other method is a single point on those. This sort of step hasn't been checked against measurements. Where 17 of our saddles' energies from the gas were set against experiments, mostly for small molecules on silicon and metals, r²SCAN+rVV10 was off by 0.38 eV on average (70% of their mean size), and too low in 16. On the same structures the error was 0.30 eV (55%) in rev-vdW-DF2, 0.28 eV (51%) in RPBE. These checks, and any counts of repeated searches, are from calculations in our DFT code, another code. On our DFT code's structures for 81 cases, VASP's barriers and energies differed from that code's by a mean 0.016 eV in r²SCAN+rVV10 (1.4% of their mean size), by 0.009 eV or less in HSE06-D3(BJ) and RPBE (under 1%), and by 0.031 eV in rev-vdW-DF2 (3%). In the 38 quickest of 64 cases that were repeated whole, r²SCAN+rVV10's values differed by a median 0.013 eV (1%). But three of those searches ended with another path or site, and had values up to fourfold, or 1.5 eV, apart. RPBE has no dispersion term, so can put a state that dispersion binds, as it does a large adsorbed molecule, far too high. The methods' agreement is therefore also counted without it. A value “on a cluster” is a hybrid's on the slab, corrected to the named method on a cluster that is cut from it, and so isn't independent of that hybrid's."}, {"for": ["Sn"], "about": "Plane-wave PAW DFT on slabs in VASP 6.6.1, with no zero-point terms. A learned potential proposed the structures, r²SCAN+rVV10 converged them, and any other method is a single point on those. This sort of step hasn't been checked against measurements. Where 17 of our saddles' energies from the gas were set against experiments, mostly for small molecules on silicon and metals, r²SCAN+rVV10 was off by 0.38 eV on average (70% of their mean size), and too low in 16. On the same structures the error was 0.30 eV (55%) in rev-vdW-DF2, 0.28 eV (51%) in RPBE. These checks, and any counts of repeated searches, are from calculations in our DFT code, another code. On our DFT code's structures for 81 cases, VASP's barriers and energies differed from that code's by a mean 0.016 eV in r²SCAN+rVV10 (1.4% of their mean size), by 0.009 eV or less in HSE06-D3(BJ) and RPBE (under 1%), and by 0.031 eV in rev-vdW-DF2 (3%). In the 38 quickest of 64 cases that were repeated whole, r²SCAN+rVV10's values differed by a median 0.013 eV (1%). But three of those searches ended with another path or site, and had values up to fourfold, or 1.5 eV, apart. RPBE has no dispersion term, so can put a state that dispersion binds, as it does a large adsorbed molecule, far too high. The methods' agreement is therefore also counted without it."}], "members": [{"member": "Ge", "r²SCAN+rVV10": -0.19, "HSE06-D3(BJ)": -0.49, "rev-vdW-DF2": -0.29, "RPBE": 0.42, "ωB97M-V on a cluster": -0.37}, {"member": "Si", "r²SCAN+rVV10": 0.31, "HSE06-D3(BJ)": -0.01, "rev-vdW-DF2": 0.18, "RPBE": 0.82, "ωB97M-V on a cluster": 0.16}, {"member": "Sn", "note": "Its own record lists a doubt.", "r²SCAN+rVV10": -0.13, "HSE06-D3(BJ)": -0.49, "rev-vdW-DF2": -0.24, "RPBE": 0.51}, {"member": "Ti", "r²SCAN+rVV10": 1.14, "HSE06-D3(BJ)": 0.74, "rev-vdW-DF2": 1.06, "RPBE": 1.66, "ωB97M-V on a cluster": 0.79}, {"member": "Zr", "r²SCAN+rVV10": 1.37, "HSE06-D3(BJ)": 1.01, "rev-vdW-DF2": 1.26, "RPBE": 1.84, "ωB97M-V on a cluster": 1.16}], "agreement": {"margin": 0.03, "all methods but RPBE and ωB97M-V on a cluster": {"on_each_member's_sign": {"agree": 4, "disagree": 0, "too_close_to_tell": 1}, "on_each_pair's_order": {"agree": 9, "disagree": 0, "too_close_to_tell": 1}}, "all methods": {"on_each_member's_sign": {"agree": 2, "disagree": 2, "too_close_to_tell": 1}, "on_each_pair's_order": {"agree": 9, "disagree": 0, "too_close_to_tell": 1}}, "HSE06-D3(BJ) against r²SCAN+rVV10": {"on_each_member's_sign": {"agree": 4, "disagree": 0, "too_close_to_tell": 1}, "on_each_pair's_order": {"agree": 9, "disagree": 0, "too_close_to_tell": 1}, "mean_difference": -0.348, "mean_absolute_difference_as_percent_of_the_mean_size": 55.4, "mean_absolute_difference_in_changes_between_members_as_percent_of_their_mean_size": 5.5}, "rev-vdW-DF2 against r²SCAN+rVV10": {"on_each_member's_sign": {"agree": 5, "disagree": 0}, "on_each_pair's_order": {"agree": 10, "disagree": 0}, "mean_difference": -0.106, "mean_absolute_difference_as_percent_of_the_mean_size": 16.9, "mean_absolute_difference_in_changes_between_members_as_percent_of_their_mean_size": 2.5}, "RPBE against r²SCAN+rVV10": {"on_each_member's_sign": {"agree": 3, "disagree": 2}, "on_each_pair's_order": {"agree": 10, "disagree": 0}, "mean_difference": 0.55, "mean_absolute_difference_as_percent_of_the_mean_size": 87.6, "mean_absolute_difference_in_changes_between_members_as_percent_of_their_mean_size": 10.0}, "ωB97M-V on a cluster against r²SCAN+rVV10": {"on_each_member's_sign": {"agree": 4, "disagree": 0}, "on_each_pair's_order": {"agree": 6, "disagree": 0}, "mean_difference": -0.223, "mean_absolute_difference_as_percent_of_the_mean_size": 29.6, "mean_absolute_difference_in_changes_between_members_as_percent_of_their_mean_size": 11.4}}}]}